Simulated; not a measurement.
{"formula": "CrPt8Cu2", "space_group": "C2/m", "property": "Bader charges", "method": {"name": "r²SCAN, with Bader's analysis of the density", "program": "our DFT code", "known_error": "In our tests on over 100 crystals, our DFT code's and VASP's mean charges of an element differed by 0.01 e in the median, and by about 0.3 e at most, in perchlorates, where our DFT code's match a calculation with all the electrons."}, "notes": ["Sites are numbered by element in the order of the structure's list, and are given only where an element's atoms differ by 0.05 e or more.", "A Bader charge is not an oxidation state: in a salt it's usually smaller, and in an alloy it also counts how the atoms share the space.", "Our own script averages the atoms' charges, and gives any maximum of the density on a bond between two like atoms of a non-metal or metalloid to those atoms.", "Electrons between the atoms, as in an electride, count as an atom's unless the density has a maximum there.", "The values leave out spin–orbit coupling.", "The remaining notes are on the crystal's structure and ground state.", "r²SCAN puts the magnetic metals Cr, Fe and Co too low in energy beside many of their compounds, so one that has been made can seem unstable, most of all where that element is among its competing phases.", "r²SCAN can give a metal moments that are too large, or that the real one lacks, and can choose the wrong order."], "values": {"mean_charges_e": {"Cr": 1.2, "Pt": -0.26, "Cu": 0.42}, "charges_of_unlike_sites_e": {"Pt1": -0.26, "Pt2": -0.24, "Pt3": -0.29, "Pt4": -0.23}, "mean_basin_volumes_Å3": {"Cr": 9.3, "Pt": 16.2, "Cu": 10.3}}, "structure": {"cell": {"a": 13.92, "b": 3.88, "c": 6.159, "beta": 106.06}, "sites": [["Cr", "2a", 0, 0, 0], ["Pt", "4i", 0.0949, 0, 0.4467], ["Pt", "4i", 0.1818, 0, 0.9158], ["Pt", "4i", 0.3631, 0, 0.8148], ["Pt", "4i", 0.4515, 0, 0.275], ["Cu", "4i", 0.2732, 0, 0.3674]], "relaxed_in": "r²SCAN", "starting_structure": "a calculated one from the Alexandria database"}, "ground_state": {"method": "r²SCAN", "program": "our DFT code", "energy_above_hull_meV_per_atom": 35, "magnetic_order": "antiferromagnetic"}, "run_times": {"this_property": ["Our DFT code, r²SCAN single point with Bader charges (22 atoms, 320 k-points, spin-polarised): 2.2 min on 16 vCPUs (AMD EPYC)."]}}